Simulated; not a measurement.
{"formula": "SrLaNi4", "space_group": "F-43m", "property": "Bader charges", "method": {"name": "r²SCAN, with Bader's analysis of the density", "program": "our DFT code", "known_error": "In our tests on over 100 crystals, our DFT code's and VASP's mean charges of an element differed by 0.01 e in the median, and by about 0.3 e at most, in perchlorates, where our DFT code's match a calculation with all the electrons."}, "notes": ["A Bader charge is not an oxidation state: in a salt it's usually smaller, and in an alloy it also counts how the atoms share the space.", "Our own script averages the atoms' charges, and gives any maximum of the density on a bond between two like atoms of a non-metal or metalloid to those atoms.", "Electrons between the atoms, as in an electride, count as an atom's unless the density has a maximum there."], "structure": {"cell": {"a": 7.318}, "sites": [["Sr", "4a", 0, 0, 0], ["La", "4c", 0.25, 0.25, 0.25], ["Ni", "16e", 0.6248, 0.6248, 0.6248]], "relaxed_in": "r²SCAN", "starting_structure": "a calculated one from the Alexandria database"}, "values": {"mean_charges_e": {"Sr": 1.15, "La": 1.16, "Ni": -0.58}, "mean_basin_volumes_Å3": {"Sr": 15.7, "La": 20.3, "Ni": 15.5}}, "ground_state": {"method": "r²SCAN", "program": "our DFT code", "energy_above_hull_meV_per_atom": 124, "magnetic_order": "none"}, "run_times": {"this_property": ["Our DFT code, r²SCAN single point with Bader charges (6 atoms, 1,024 k-points): 11 s on 4 vCPUs (AMD EPYC)."]}}